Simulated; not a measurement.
{"formula": "Nb3VRu", "space_group": "C2/m", "property": "Mössbauer parameters", "of": {"nucleus": "99Ru"}, "method": {"name": "r²SCAN", "program": "dft", "known_error": "In our tests its isomer shifts missed 11 measured ones by 0.06 mm/s on average, of a range of 1.9."}, "notes": ["The parameters are for atoms at rest. Velocities are for the γ ray of 89.4 keV. The coupling is eQVzz, for the excited level's tabulated quadrupole moment Q of +231 mb (Stone, IAEA, INDC(NDS)-0833, 2021).", "The isomer shift is against Ru metal, from the density at the nucleus by a straight line that is fitted to the measured shifts of 11 sites. Four of those are complex ions, which we calculated in salts of our own choice. We haven't compared this nucleus's calculated couplings with measured ones."], "structure": {"cell": {"a": 10.151, "b": 3.16, "c": 10.059, "beta": 90.4}, "sites": [["Nb", "4i", 0.145, 0, 0.0484], ["Nb", "4i", 0.2508, 0, 0.7499], ["Nb", "4i", 0.3551, 0, 0.4496], ["V", "4i", 0.4521, 0, 0.1529], ["Ru", "4i", 0.0491, 0, 0.3474]], "relaxed_in": "r²SCAN", "starting_structure": "a calculated one from the Alexandria database"}, "values": {"sites": {"Ru": {"isomer_shift_mm_per_s": 0.04, "quadrupole_coupling_mm_per_s": 0.29, "Vzz_1e21_V_per_m2": 3.81, "asymmetry": 0.67, "Vzz_axis": "along b"}}}, "ground_state": {"method": "r²SCAN", "program": "dft", "energy_above_hull_meV_per_atom": 66, "magnetic_order": "none"}, "notes_on_the_results": {"notes": ["By Löwdin's projections, Ru's d orbitals hold 7.30 electrons, and dxy + dx²−y² − (dxz + dyz)/2 − dz² is +0.02, with z along the axis of Vzz. These counts move charge from anions to cations, so they compare only between sites with like neighbours, and to about 0.03 electron. A positive imbalance makes Vzz more positive, but uneven p orbitals, which aren't counted, often outweigh it."]}, "run_times": {"this_property": ["r²SCAN single point with electric field gradients, 2 runs (10 atoms): 22 s (1,176 k-points) and 34 s (2,400 k-points) on 16 vCPUs (AMD EPYC).", "r²SCAN single point (10 atoms, 640 k-points): 20 s on 16 vCPUs (AMD EPYC).", "Together these used 20 vCPU-minutes."]}}